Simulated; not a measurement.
{"material": "amorphous SiO₂/largely crystalline HfO₂ with an oxide layer of 75% C and 25% Dy", "family": "dipole layers between amorphous silica and largely crystalline hafnia", "design": {"dopant": "Dy", "codopant": "C", "share": 75}, "added_cations_1e14_per_cm2": {"C": 5.44, "Dy": 1.81}, "method": "Learned potentials made this structure. NEP89 quenched the two films, and PET-MAD relaxed them, and then, with every mass set to 25 u, melted the middle of the stack at 5000 K, held it at 3200 K for 4.5 ps, cooled it to 1400 K in 9 ps and then to 100 K, and relaxed it. r²SCAN in our DFT code at 500 eV (PAW, Γ point, dipole correction) then relaxed it for up to 12 steps, towards 0.12 eV/Å. Atoms tagged 0 stayed where the potentials put them, and those tagged 2 moved as one body. The undoped stacks' and crystalline oxides' values were calculated beforehand in our DFT code, with the same PAW files. A threshold shift is the vacuum step of a blank, which is the same stack with a layer of HfO₂, less this stack's. The learned potential is poor for open 4f shells, so it melted Y in place of Dy, and only the DFT relaxation tells the two apart. There Dy is trivalent, with its 4f electrons held in the core, so their levels are left out of the gap. In trials with C alone, no chain of bonds joined the silica to the hafnia in 12 of 16 cells. The shift of such a cell is that of two separate faces with the oxide between them, and not of a bonded gate stack. About half of the carbon was free CO₂.", "check_against_measurements": "This method missed its check: for six elements, differences between mean shifts were 0.32 V off, where 0.25 was allowed and predicting no change gives 0.44. That supports a large change's direction, and not its size. The other quantities are unchecked. No measured shift was compared for C. Measured with Dy alone, in other stacks: about −0.25 V from a 1 nm cap, of which an unknown share reached the interface (Van Elshocht et al., Journal of Vacuum Science and Technology B 27, 209, 2009).", "limits": "There is no silicon channel, gate metal or fixed charge, and the layer was put at the interface by hand. The potentials have no explicit long-range electrostatics. PET-MAD's energies favour large dipoles more than r²SCAN's do, so it probably exaggerates differences between layers. The slab's free faces can set its gap. The melt's height is fixed by an assumed volume for each oxide, which the added thickness mostly repeats.", "note": "This is one small glass. Its step scatters from glass to glass by 0.6 to 1.2 V, depending on the layer, so only the mean of many is a prediction. A state's shares are as our DFT code divides it among the atoms, and another division would give other shares.", "caution": "Some of these results are doubtful; see the notes after them.", "zero_of_the_shifts": "The blank only adds HfO₂ to HfO₂, which should shift nothing, yet its vacuum step lies 0.26 ± 0.05 V from that of the stack with no layer, for an unknown cause. So the zero of these shifts is unsure by about that much, and those from the blank were mostly more negative than the measured ones.", "r2SCAN": {"vacuum_step_hafnia_less_silica_eV": -1.2, "slab_gap_eV": 4.358, "highest_filled_state_shares": {"O": 0.94, "Si": 0.01, "Hf": 0.04, "C": 0.0, "Dy": 0.01}, "lowest_empty_state_shares": {"O": 0.39, "Si": 0.0, "Hf": 0.61, "C": 0.0, "Dy": 0.0}, "threshold_shift_V": -0.217, "largest_force_left_eV_per_angstrom": 0.652, "dopants": {"C": {"effective_coordination_number": 2.46, "oxygen_bond_angstrom": 1.221, "share_of_its_oxygens_on_Si": 0.13, "share_of_its_oxygens_on_Hf": 0.27}, "Dy": {"effective_coordination_number": 6.03, "oxygen_bond_angstrom": 2.317, "share_of_its_oxygens_on_Si": 0.14, "share_of_its_oxygens_on_Hf": 0.57}}, "Si_O_Si_bridges": 46, "oxygens_on_one_Si": 4, "O_O_bonds": 0}, "structure_from_the_learned_potentials": {"cell_angstrom": [10.5, 10.5, 30.0], "elements": "O O O O O O Si O O O O O Si Si O O Si O O Si O O Si Si O O O Si O Si Si O O O O O Si O O O Si O O Si Si Si O Si Si Si Si Si O O Si Si O O O O O Si O O Si O O O O O O O Hf O Hf Hf O Hf Hf Hf O Hf O O O O O O O Hf Hf O Hf Hf O O O O Hf O O O Hf O O O O Hf O O O O O Hf O O O Hf Hf Hf O Hf O O O Hf Hf O O O O O O O O O O Hf Hf O O O Hf O O O C O O O C C O C Dy Dy O O O O C O O O O C O", "tags": "11011101000011110100001111110101011001101010001011111001111110011000000121112121222212212121211121221121211211122111211112222122112212222121112211111111111111111111111", "positions_angstrom": [[9.404, 3.113, 11.424], [2.928, 10.276, 10.428], [5.738, 10.232, 6.208], [2.193, 6.448, 11.332], [1.506, 2.854, 12.649], [5.704, 10.478, 12.058], [6.43, 6.566, 7.436], [9.03, 6.842, 13.813], [1.25, 0.537, 7.321], [0.655, 1.933, 5.2], [3.642, 8.702, 6.646], [6.142, 5.999, 8.958], [5.36, 1.562, 11.702], [5.213, 6.938, 9.872], [10.071, 1.3, 8.971], [5.905, 8.334, 10.328], [0.728, 7.141, 7.837], [2.276, 1.981, 9.302], [9.621, 7.134, 5.29], [8.644, 1.46, 8.175], [10.139, 5.967, 7.594], [3.02, 0.403, 5.528], [2.761, 1.982, 13.349], [9.658, 0.35, 12.338], [4.711, 6.046, 11.139], [8.439, 0.662, 11.324], [9.854, 7.368, 11.479], [10.157, 5.795, 14.298], [0.461, 9.756, 5.095], [3.614, 6.79, 12.075], [0.999, 1.764, 8.358], [9.834, 1.576, 13.42], [2.16, 6.698, 7.185], [0.894, 7.482, 9.408], [6.71, 2.481, 11.704], [4.944, 6.432, 6.722], [1.363, 0.512, 5.704], [7.846, 2.352, 9.303], [9.455, 9.434, 13.08], [7.773, 0.113, 7.949], [3.527, 0.947, 9.479], [8.379, 9.39, 5.778], [4.224, 2.24, 12.634], [7.14, 9.61, 6.836], [4.124, 10.233, 6.585], [3.674, 7.267, 7.357], [4.412, 8.208, 12.407], [10.28, 2.947, 6.185], [0.934, 7.458, 11.013], [8.856, 7.974, 12.67], [1.905, 10.22, 11.681], [8.116, 2.216, 10.91], [10.03, 4.34, 13.609], [0.056, 8.493, 7.242], [9.87, 8.713, 5.789], [5.843, 8.868, 11.866], [0.47, 0.392, 11.38], [2.49, 0.391, 13.014], [4.793, 1.624, 10.181], [10.26, 5.777, 15.864], [1.189, 10.227, 17.466], [9.252, 5.818, 6.238], [8.962, 2.128, 6.723], [7.252, 8.239, 12.458], [10.375, 2.997, 12.771], [9.746, 4.379, 5.594], [3.961, 7.389, 8.952], [6.796, 8.162, 7.499], [7.65, 5.815, 6.644], [4.055, 0.388, 8.079], [0.745, 3.134, 7.501], [1.55, 8.676, 11.891], [5.196, 6.657, 23.375], [1.644, 4.145, 21.148], [10.409, 3.129, 20.837], [8.278, 5.411, 19.638], [5.196, 2.773, 24.848], [6.834, 8.205, 20.795], [3.446, 4.069, 24.478], [1.646, 0.691, 19.31], [1.696, 2.774, 24.85], [6.947, 9.32, 24.476], [10.446, 0.29, 23.09], [6.946, 2.82, 22.894], [7.318, 1.631, 19.096], [5.198, 8.025, 24.846], [5.196, 10.466, 24.9], [10.4, 1.946, 19.213], [3.444, 2.818, 22.893], [1.83, 5.672, 19.774], [3.446, 9.32, 24.476], [8.429, 9.246, 20.233], [6.944, 4.069, 24.478], [10.413, 4.512, 17.36], [5.322, 9.418, 20.72], [1.71, 7.161, 21.257], [3.446, 0.292, 23.086], [1.752, 1.593, 21.217], [8.694, 6.656, 23.376], [10.45, 8.07, 22.889], [7.228, 8.637, 15.763], [8.745, 1.507, 21.268], [10.446, 9.317, 24.477], [0.494, 7.382, 19.033], [3.447, 5.542, 23.089], [3.697, 4.731, 20.015], [5.132, 1.989, 21.213], [1.696, 6.656, 23.374], [8.609, 3.998, 21.053], [10.424, 4.815, 19.506], [4.302, 4.769, 15.596], [8.696, 8.024, 24.847], [8.696, 10.466, 24.905], [6.984, 2.676, 20.719], [6.447, 4.456, 19.92], [2.802, 9.615, 19.51], [10.447, 2.817, 22.896], [8.896, 0.526, 19.379], [10.323, 8.21, 20.707], [3.358, 2.923, 20.771], [3.889, 9.514, 16.404], [5.197, 1.406, 23.375], [3.447, 8.069, 22.891], [1.696, 5.215, 24.901], [5.196, 5.216, 24.902], [5.148, 5.837, 19.105], [1.696, 1.406, 23.377], [8.697, 2.775, 24.85], [8.75, 6.882, 21.191], [6.903, 6.943, 19.215], [8.692, 5.215, 24.904], [6.945, 5.542, 23.088], [8.474, 4.75, 17.866], [6.95, 8.07, 22.89], [1.696, 8.024, 24.845], [6.948, 0.294, 23.088], [1.697, 10.465, 24.903], [3.654, 8.36, 20.77], [10.445, 4.069, 24.48], [0.828, 2.961, 16.791], [5.155, 6.848, 21.185], [0.215, 10.061, 20.218], [8.698, 1.407, 23.379], [10.444, 5.542, 23.09], [2.872, 2.217, 14.897], [2.956, 2.19, 18.911], [4.284, 0.086, 16.607], [4.676, 1.147, 16.837], [5.165, 6.345, 17.007], [2.439, 7.049, 15.442], [2.309, 6.564, 14.323], [7.922, 2.165, 15.571], [1.16, 6.343, 13.75], [4.805, 5.157, 16.658], [1.941, 7.868, 17.443], [2.926, 3.207, 16.76], [3.443, 7.118, 19.12], [7.219, 1.263, 15.386], [3.366, 6.253, 13.618], [4.868, 4.286, 17.673], [0.008, 9.776, 17.045], [1.85, 5.359, 17.755], [9.441, 10.359, 17.446], [8.616, 3.071, 15.753], [0.038, 8.734, 16.361], [7.007, 9.064, 16.808], [6.732, 9.513, 17.849]]}, "structure_after_r2SCAN": {"cell_angstrom": [10.5, 10.5, 30.0], "elements": "O O O O O O Si O O O O O Si Si O O Si O O Si O O Si Si O O O Si O Si Si O O O O O Si O O O Si O O Si Si Si O Si Si Si Si Si O O Si Si O O O O O Si O O Si O O O O O O O Hf O Hf Hf O Hf Hf Hf O Hf O O O O O O O Hf Hf O Hf Hf O O O O Hf O O O Hf O O O O Hf O O O O O Hf O O O Hf Hf Hf O Hf O O O Hf Hf O O O O O O O O O O Hf Hf O O O Hf O O O C O O O C C O C Dy Dy O O O O C O O O O C O", "tags": "11011101000011110100001111110101011001101010001011111001111110011000000121112121222212212121211121221121211211122111211112222122112212222121112211111111111111111111111", "positions_angstrom": [[9.324, 2.954, 11.542], [2.771, 10.122, 10.31], [5.738, 10.232, 6.208], [2.154, 6.319, 11.382], [1.407, 2.679, 12.786], [5.68, 10.329, 12.2], [6.43, 6.566, 7.436], [9.077, 6.649, 13.903], [1.25, 0.537, 7.321], [0.655, 1.933, 5.2], [3.642, 8.702, 6.646], [6.142, 5.999, 8.958], [5.286, 1.402, 11.847], [5.184, 6.893, 9.891], [10.07, 1.306, 8.964], [5.884, 8.264, 10.401], [0.728, 7.141, 7.837], [2.268, 1.943, 9.319], [9.621, 7.134, 5.29], [8.644, 1.46, 8.175], [10.139, 5.967, 7.594], [3.02, 0.403, 5.528], [2.663, 1.762, 13.442], [9.577, 0.158, 12.342], [4.664, 5.967, 11.131], [8.36, 0.51, 11.332], [9.824, 7.148, 11.524], [10.097, 5.518, 14.446], [0.461, 9.756, 5.095], [3.58, 6.666, 12.125], [0.999, 1.764, 8.358], [9.746, 1.331, 13.472], [2.16, 6.698, 7.185], [0.867, 7.414, 9.426], [6.636, 2.324, 11.769], [4.944, 6.432, 6.722], [1.363, 0.512, 5.704], [7.833, 2.292, 9.353], [9.406, 9.234, 13.073], [7.773, 0.113, 7.949], [3.465, 0.842, 9.497], [8.379, 9.39, 5.778], [4.176, 2.082, 12.828], [7.14, 9.61, 6.836], [4.124, 10.233, 6.585], [3.674, 7.267, 7.357], [4.384, 8.072, 12.472], [10.28, 2.947, 6.185], [0.889, 7.306, 11.03], [8.836, 7.75, 12.729], [1.814, 10.07, 11.615], [8.044, 2.079, 10.965], [9.839, 4.042, 13.842], [0.056, 8.493, 7.242], [9.87, 8.713, 5.789], [5.83, 8.726, 11.962], [0.371, 0.235, 11.364], [2.459, 0.225, 12.915], [4.679, 1.438, 10.343], [10.219, 5.518, 16.04], [0.707, 9.575, 17.843], [9.252, 5.818, 6.238], [8.962, 2.128, 6.723], [7.222, 8.019, 12.532], [10.269, 2.784, 12.903], [9.746, 4.379, 5.594], [3.961, 7.389, 8.952], [6.796, 8.162, 7.499], [7.65, 5.815, 6.644], [4.055, 0.388, 8.079], [0.745, 3.134, 7.501], [1.483, 8.535, 11.9], [4.592, 6.155, 23.664], [1.045, 3.677, 21.451], [9.824, 2.626, 21.107], [7.71, 4.898, 19.798], [4.591, 2.271, 25.137], [6.27, 7.624, 21.069], [2.841, 3.567, 24.767], [1.028, 0.184, 19.631], [1.092, 2.272, 25.139], [6.343, 8.818, 24.765], [9.842, -0.212, 23.379], [6.342, 2.317, 23.183], [6.696, 1.072, 19.382], [4.594, 7.523, 25.135], [4.591, 9.964, 25.189], [9.792, 1.432, 19.491], [2.84, 2.316, 23.182], [1.238, 5.188, 20.081], [2.842, 8.818, 24.765], [7.827, 8.682, 20.436], [6.339, 3.567, 24.767], [9.938, 4.133, 17.532], [4.795, 8.853, 20.973], [1.091, 6.646, 21.556], [2.842, -0.211, 23.375], [1.105, 1.143, 21.513], [8.09, 6.154, 23.665], [9.845, 7.568, 23.178], [6.903, 7.721, 15.749], [8.133, 0.995, 21.548], [9.842, 8.815, 24.766], [-0.103, 6.842, 19.293], [2.843, 5.04, 23.378], [3.119, 4.218, 20.286], [4.526, 1.521, 21.494], [1.091, 6.153, 23.663], [8.009, 3.49, 21.235], [9.873, 4.257, 19.701], [3.257, 4.463, 15.904], [8.092, 7.522, 25.136], [8.091, 9.964, 25.194], [6.379, 2.172, 20.967], [5.885, 3.908, 20.015], [2.278, 9.324, 20.168], [9.843, 2.315, 23.185], [8.298, 0.001, 19.677], [9.727, 7.678, 20.962], [2.741, 2.419, 21.05], [3.355, 8.706, 17.261], [4.593, 0.904, 23.664], [2.843, 7.567, 23.18], [1.091, 4.713, 25.19], [4.591, 4.713, 25.192], [4.524, 5.342, 19.366], [1.092, 0.904, 23.666], [8.093, 2.273, 25.14], [8.153, 6.328, 21.44], [6.293, 6.408, 19.437], [8.088, 4.713, 25.193], [6.34, 5.04, 23.377], [8.003, 4.44, 17.948], [6.345, 7.568, 23.179], [1.091, 7.522, 25.134], [6.344, -0.208, 23.377], [1.093, 9.963, 25.192], [3.085, 7.853, 21.09], [9.841, 3.567, 24.769], [0.25, 2.545, 16.921], [4.596, 6.29, 21.467], [-0.404, 9.544, 20.538], [8.094, 0.905, 23.668], [9.839, 5.04, 23.379], [2.631, 1.798, 15.017], [2.303, 1.711, 19.184], [3.663, -0.676, 17.243], [3.959, 0.442, 17.217], [4.218, 5.983, 17.293], [2.197, 7.033, 15.368], [2.204, 6.349, 14.343], [7.362, 1.531, 15.458], [1.133, 5.823, 13.816], [3.909, 4.793, 16.914], [1.331, 7.077, 17.467], [2.372, 2.579, 16.96], [2.802, 6.659, 19.449], [6.843, 0.513, 15.222], [3.317, 6.13, 13.674], [4.213, 3.858, 17.806], [-0.483, 9.202, 17.384], [1.336, 4.878, 18.042], [8.967, 9.8, 17.795], [7.858, 2.559, 15.689], [-0.491, 8.211, 16.621], [6.562, 8.291, 16.695], [6.201, 8.869, 17.641]]}, "notes_on_the_results": {"known_limit": "Where our DFT code holds a lanthanide's 4f shell in the core, it uses pslibrary's PAW files with an added f projector. That projector was set by agreement with VASP, so a repeat in VASP isn't wholly independent. "}, "run_times": ["melt and quench of 2 cells with the learned potential PET-MAD, 64 runs (167 atoms): 2,157 to 5,094 s each on 4 vCPUs (AMD EPYC, Intel Xeon).", "r²SCAN relaxation in our DFT code, 122 runs (167 atoms): 182 to 1,385 s each on 16 vCPUs (AMD EPYC, Intel Xeon).", "HSE06 single point in our DFT code, 4 runs (167 atoms): 470 to 719 s each on 16 vCPUs (AMD EPYC).", "r²SCAN relaxation in our DFT code (167 atoms): 643 s on 16 vCPUs (AMD EPYC)."]}